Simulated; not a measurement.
{"formula": "CdZn4Se5", "space_group": "R3m", "property": "point defect", "of": {"defect": "Zn vacancy", "site": ["Zn", "3a", 0, 0, 0.4018]}, "method": {"name": "HSE06 supercell at one k-point, with the atoms held where r²SCAN left them after a search in PBEsol, and corrected for its size", "program": "VASP 6.6.1, with our DFT code for the band gap and the permittivities, and pydefect 0.10.1 for the correction", "known_error": "This sort of defect wasn't checked systematically, but donors' levels deeper than 0.1 eV were 0.3 eV from measured ones on average, and anion vacancies' 0.5 eV; it binds localised holes less deeply than our study in r²SCAN, by up to 2 eV in the widest gaps."}, "notes": ["The remaining notes are on the crystal's structure and ground state.", "The gap in r²SCAN is typically 20 to 30% too narrow, by our tests."], "caution": "Some of these results are doubtful; see the notes after them.", "values": {"host_band_gap_eV": 1.91, "stable_charges": null, "transition_levels": [{"charges": "+2/0", "above_valence_band_eV": 0.11, "below_conduction_band_eV": 1.8}, {"charges": "0/-2", "above_valence_band_eV": null, "below_conduction_band_eV": null}]}, "structure": {"cell": {"a": 4.061, "c": 50.14}, "sites": [["Cd", "3a", 0, 0, 0], ["Zn", "3a", 0, 0, 0.1979], ["Zn", "3a", 0, 0, 0.4018], ["Zn", "3a", 0, 0, 0.5958], ["Zn", "3a", 0, 0, 0.7998], ["Se", "3a", 0, 0, 0.0526], ["Se", "3a", 0, 0, 0.2468], ["Se", "3a", 0, 0, 0.4507], ["Se", "3a", 0, 0, 0.6445], ["Se", "3a", 0, 0, 0.8487]], "relaxed_in": "r²SCAN", "starting_structure": "a calculated one from the Alexandria database"}, "ground_state": {"method": "r²SCAN", "program": "our DFT code", "energy_above_hull_meV_per_atom": 17, "magnetic_order": "none"}, "notes_on_the_results": {"notes": ["Charges from +2 to −2 were calculated, in a supercell of 70 atoms whose images lie 10.7 Å apart. There, at one mean-value k-point, away from Γ, VASP relaxed 25 defect structures with PBEsol, and then, with r²SCAN, the best at each charge that the defect held. A relaxation stops, often at its first step in the second functional, once it is predicted to gain under 4 meV more in the first or 8 meV in the second, and that gain is counted. One that runs out of steps may have up to 50 meV left. The size correction (after Kumagai and Oba) uses a static permittivity of 9.6 to 9.8 by axis. Of three sites it is on the one that is lowest at a charge of −2, by 0.08 and 0.12 eV in PBEsol. Its other charges were started only there, and on another site its levels may differ. Of the four sites that Zn has, only three were calculated.", "VASP then ran HSE06 on five of the defect's structures and on the perfect cell, with the atoms held. Those are the states that were stable in r²SCAN or might become so, and the hybrid hasn't tested any other charge. The valence-band top is the perfect cell's highest level, moved by r²SCAN's step from its k-point to the true top, and the gap of 1.9 eV is HSE06's by our DFT code.", "A hybrid can put a charge's structures and spins in another order than r²SCAN does, and tends to favour bonds between anions. So any other one that r²SCAN had relaxed was to be repeated too, if by r²SCAN's differences of energy it would come within 0.2 eV of being stable in HSE06, within 0.5 eV at a charge that HSE06 hadn't yet run, or within 0.8 eV where it has more such bonds than r²SCAN's choice. That added one run, at a charge of 0, but that changes none of the stable states.", "The level (+2/0) lies 0.11 eV above the valence-band top and 1.80 eV below the conduction-band bottom. It takes more than one electron at once, but a charge between may be stable, so a negative U isn't shown.", "At a charge of −2, its 4 nearest Se (at first 2.47 Å away) move about 0.1 Å inwards. At a charge of 0, its 4 nearest Se (at first 2.47 Å away) move by 0.1 to 0.5 Å inwards, and two Se have formed a bond of 2.42 Å. At a charge of +2, one Se atom nearby moves 3.0 Å, into the empty site, and then has 3 Se at 2.58 to 2.61 Å.", "At a charge of 0 or above, the vacancy's holes can bond the anions around it in many ways. So further starting structures brought those anions together, or moved one towards the empty site. The most promising new structures, if any, were also relaxed in r²SCAN, and count where it finds them clearly lower. A still lower one isn't ruled out. That near the valence-band top, and at so high a charge, (+2/0) may not lie in the gap at all, given the error of the correction for the cell's size.", "At a charge of +2 it has in effect become Se on Zn's site beside a vacancy of Se. No barrier to that change was calculated, so a plain vacancy may persist, with other levels. Only the nearest neighbours are listed, so longer bonds may be left out.", "Separate calculations, on this crystal or similar ones, suggest that, at a charge of +2, +1, 0 or −1, the vacancy may have a lower structure than this search found. So the values that this is estimated to change most aren't given, and others may be off by some tenths of an eV. The other values and notes are for the structures that were found, which may persist behind a barrier that wasn't calculated.", "The remaining notes are on the crystal's structure and ground state.", "Another structure of this formula, one from the Materials Project in space group I-4m2, lies 8 meV per atom below the crystal."]}, "run_times": {"this_property": ["Our DFT code, r²SCAN single point (10 atoms, 49 k-points): 9 s on 4 vCPUs (AMD EPYC).", "Our DFT code, HSE06 single point (10 atoms, 100 k-points): 84 s on 16 vCPUs (AMD EPYC).", "Our DFT code, r²SCAN single point with band energies (10 atoms, 100 k-points, bands at 4 k-points): 11 s on 4 vCPUs (AMD EPYC).", "Our DFT code, r²SCAN DFPT Γ-point phonons, permittivity and Born charges with their ground state (10 atoms, 121 k-points, further k-points of its own for the field's response): 79 s on 16 vCPUs (AMD EPYC).", "pydefect, finite-size charge corrections, 33 runs: 2 to 5 s each on 4 vCPUs, summing to 91 s.", "Its runs, timed or not, include those on the perfect crystal, and the semilocal search for the defect's structures."]}}